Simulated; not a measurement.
{"formula": "ZrGa2Al", "space_group": "P4/mmm", "property": "electric field gradients and quadrupole couplings", "method": {"name": "r²SCAN", "program": "dft", "known_error": "In our tests on 74 crystals, 83 quadrupole couplings of various elements lay typically 10% from the measured ones, and within 25% four times in five, though small ones can be far off."}, "notes": ["The gradients are for atoms at rest. Vzz is the tensor's principal value of largest size. A coupling is the size of eQVzz/h, for the isotope's tabulated quadrupole moment Q (Stone, IAEA, INDC(NDS)-0833, 2021)."], "caution": "Some of these results are doubtful; see the notes after them.", "values": {"sites": {"Zr": {"Vzz_1e21_V_per_m2": null}, "Ga": {"Vzz_1e21_V_per_m2": 6.92, "asymmetry": 0.41, "isotope": "69Ga", "quadrupole_coupling_size_MHz": 28.6, "highest_NQR_line_MHz": 14.7}, "Al": {"Vzz_1e21_V_per_m2": 2.37, "asymmetry": 0.0, "Vzz_axis": "along c", "isotope": "27Al", "quadrupole_coupling_size_MHz": 8.4, "highest_NQR_line_MHz": 2.52}}}, "structure": {"cell": {"a": 4.122, "c": 4.005}, "sites": [["Zr", "1a", 0, 0, 0], ["Ga", "2e", 0, 0.5, 0.5], ["Al", "1c", 0.5, 0.5, 0]], "relaxed_in": "r²SCAN", "starting_structure": "a calculated one from the Alexandria database"}, "ground_state": {"method": "r²SCAN", "program": "dft", "energy_above_hull_meV_per_atom": 75, "magnetic_order": "none"}, "notes_on_the_results": {"notes": ["In 10²¹ V/m², Vzz comes out as −0.22 (asymmetry 0.00) at Zr. That isn't given as a value, since it changes much with the k-points.", "By Löwdin's projections, Al's p orbital along the axis of Vzz holds 0.58 electrons, and the two across it 0.72 each on average. These counts move charge from anions to cations, so they compare only between sites with like neighbours, and to about 0.03 electron. In our tests an imbalance of under 0.2 electron followed the gradient poorly.", "At Ga, a coarser mesh of k-points may change the gradient by up to a quarter, or by 0.04 × 10²¹ V/m² where it is small.", "The remaining notes are on the crystal's structure and ground state.", "The crystal lies 75 meV per atom above another structure of this formula, one from our own calculations in space group I4/mmm."]}, "run_times": {"this_property": ["r²SCAN single point with electric field gradients (4 atoms, 14,440 k-points): 7 s on 16 vCPUs (AMD EPYC).", "r²SCAN single point with electric field gradients (4 atoms, 5,488 k-points): 33 s on 4 vCPUs (Intel Xeon).", "r²SCAN single point (4 atoms, 3,168 k-points): 29 s on 4 vCPUs (Intel Xeon).", "Together these used 6.0 vCPU-minutes."]}}